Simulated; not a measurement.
{"formula": "Cs3YF7", "space_group": "Cm", "property": "refractive index and optical absorption", "method": {"name": "r²SCAN by independent particles, moved to HSE06's gap, without excitons, local fields, phonons or spin–orbit coupling", "program": "dft", "known_error": "We have no test on magnets, and in our tests on 54 other crystals with direct gaps over 1.2 eV, it missed the refractive index measured below the gap by 3% on average."}, "notes": ["The onsets share the error of HSE06's gap. We have no test on such magnets, and in our tests on 44 magnetic insulators of 3d metals HSE06 missed the measured gap by 0.7 eV on average.", "Coordinates of k are in the reciprocal axes of the conventional cell.", "The remaining notes are on the crystal's structure and ground state.", "Where the moments lie on non-metals, the gap in r²SCAN can be far narrower than a hybrid functional's.", "r²SCAN can choose the wrong magnetic order, or give one to a crystal that really has none."], "caution": "Some of these results are doubtful; see the notes after them.", "structure": {"cell": {"a": 9.814, "b": 10.204, "c": 6.702, "beta": 132.02}, "sites": [["Cs", "2a", 0, 0, 0], ["Cs", "4b", 0.0317, 0.2624, 0.531], ["Y", "2a", 0.4762, 0, 0.9759], ["F", "2a", 0.2066, 0, 0.5763], ["F", "2a", 0.3591, 0, 0.1586], ["F", "2a", 0.6433, 0, 0.872], ["F", "4b", 0.2317, 0.405, 0.3938], ["F", "4b", 0.4422, 0.2131, 0.9168]], "relaxed_in": "r²SCAN", "starting_structure": "a calculated one from the Alexandria database"}, "values": {"refractive_index_at_long_wavelengths": 1.5, "electronic_permittivity": 2.24, "refractive_index_at_589_nm": 1.52, "refractive_index_at_589_nm_by_polarisation": {"at 24° from c": 1.47, "at 66° from a": 1.5, "along b": 1.59}, "birefringence_at_long_wavelengths": 0.094, "birefringence_at_589_nm": 0.121, "abbe_number": 19, "onset_of_direct_absorption_at_1_per_μm_eV": 3.06, "onset_above_band_gap_eV": 0.06, "onset_of_direct_absorption_at_10_per_μm_eV": 3.36, "direct_absorption_at_589_nm_per_μm": 0, "efficiency_of_an_ideal_solar_cell_0.5_μm_thick_by_direct_absorption_percent": 3.6}, "ground_state": {"method": "r²SCAN", "program": "dft", "energy_above_hull_meV_per_atom": 25, "magnetic_order": "ferromagnetic", "kind_of_order_is_decided_in_this_method": false}, "notes_on_the_results": {"notes": ["Every transition is moved up by 1.74 eV, which makes the least direct gap 3.00 eV, as in HSE06. That is also its band gap.", "The transition across r²SCAN's least direct gap, at the zone-boundary point k = (0, 1, 0), is weak: its Kane energy 2|p|²/m is 0.03 eV, as a mean over polarisations. No transition at that point up to 3.0 eV higher has a mean Kane energy of 1 eV.", "Some polarisation reaches 1 per μm at 3.01 eV, and at 3.25 eV all of them do, a spread of 0.23 eV. The first polarisation lies at 64° from c and the last at 19° from a, 88° apart.", "Up to 10 eV, the mean ε₂, smoothed by 0.1 eV, has peaks of 0.73 at 3.4 eV, 0.18 at 4.3 eV, 1.1 at 5.5 eV and 0.99 at 5.9 eV.", "Sunlight (AM1.5G) offers 1.9 mA/cm² above the band gap of 3.00 eV, of which a film 500 nm thick on a mirror, with no reflection at its front, absorbs 1.4. With only the radiative loss of a perfect absorber with that gap, a film's efficiency would be 3.6%. That is as uncertain as the absorption near the edge.", "The shift exceeds the gap that it corrects, so the strength of the absorption near the edge is uncertain. Where that absorption is strong, the index is uncertain too, even at long wavelengths. In a magnet one shift for all transitions is crude, and those within an ion's own shell, which colour many such crystals, are missing.", "The remaining notes are on the crystal's structure and ground state.", "The magnetic order is undecided, since the lowest states are too close to rank with confidence.", "The gap depends on the order: in r²SCAN and on the same k-points, another state, with opposed spins and no net moment, has a gap that is 0.06 eV wider."]}, "run_times": {"this_property": ["HSE06 single point with band energies (11 atoms, 3×3×3 k-mesh, bands at 5 k-points, spin-polarised): 38 s on 16 vCPUs (Intel Xeon).", "r²SCAN single point with independent-particle optics (11 atoms, 192 k-points, 96-point k-mesh for the optics, 96 bands, k·p interpolation between the k-points, spin-polarised): 74 s on 16 vCPUs (Intel Xeon).", "r²SCAN single point with independent-particle optics (11 atoms, 192 k-points, 1 k-point for the optics, 22 empty bands, spin-polarised): 45 s on 16 vCPUs (Intel Xeon).", "Together these used 42 vCPU-minutes."]}}